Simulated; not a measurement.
{"material": "amorphous Nd₀.₈Ti₀.₂O₁.₆ on Si", "family": "amorphous insulators on silicon, germanium and other cubic channels", "design": {"channel": "Si", "host": "Nd", "guest": "Ti", "share": 0.2, "nitrogen": 0}, "what": "one periodic stack of amorphous Nd₀.₈Ti₀.₂O₁.₆ and Si(001), with two interfaces", "formula": "Nd32Ti8O80Si88", "method": "A stack is periodic, with two abrupt interfaces on Si(001), and has no native oxide, interlayer, hydrogen or fixed charge. The insulator has just enough extra anions to take the electrons of the faces' cut bonds. The insulator was melted and quenched between the faces by the learned potential PET-MAD, with every mass set to 25 u, under restraints that keep the channel whole, its back bonds free of anions, the anions apart and the film unpolarised. Then r²SCAN relaxed it for up to about eight steps at one k-point, with the channel's inner planes held, and lined up the two sides by the potentials at their atoms. The insulator's edges are medians over 6 cells of the glass alone, which PET-MAD quenched and r²SCAN relaxed. They are from PBE0 with 1/ε∞ of exact exchange, in one snapshot of PET-MAD's zero-point and 300 K vibrations. The channel's edges are HSE06's at r²SCAN's lattice, with the valence edge raised as spin–orbit coupling raises r²SCAN's. The code is our DFT code, but for the channel's lattice and spin–orbit shift and the glass's ε∞, which are VASP's.", "check_against_measurements": {"summary": "This method failed its check, against internal photoemission from one group on 12 channels and photoemission from seven groups on silicon. Between channels, a change in the insulator's conduction edge over the channel's valence edge was 0.68 eV off (root mean square), where 0.5 was allowed and predicting no change gives 0.70. A change of insulator was 0.69 eV off for electrons, against 0.64, and 0.87 for holes, against 0.92. Without silica, both were about twice as far off as predicting no change. Against internal photoemission, the conduction edges of insulators other than silica lay 0.5 eV too low on silicon, on average, and 0.5 eV too high on germanium. Barriers for holes were 0.7 eV too high on average, and Al₂O₃'s and HfO₂'s on silicon 0.9 to 2.3 eV too high. Nine of the alloy channels weren't compared, SiGe among them. The channel's gap, which the barrier for electrons subtracts, is unchecked, as are the density, the permittivity and the bonds.", "properties": {}}, "known_limit": "Where our DFT code holds a lanthanide's 4f shell in the core, it uses pslibrary's PAW files with an added f projector. That projector was set by agreement with VASP, so a repeat in VASP isn't wholly independent.", "caveats": ["The potential feels no long-range field, and it sets where the ions near the interface end up, and so the interface's dipole. Melting eight pairs again in r²SCAN moved their mean barriers by up to 0.7 eV, and the standard errors leave that out.", "A stack has a gap if r²SCAN gives it over 0.3 eV at its one k-point. The others are averaged in, and the mean is unsound if they are the majority.", "The learned potential treated Nd as La. DFT has Nd with its 4f shell in the core, so the edges leave out any 4f levels.", "By our own rule, a cell is partly crystallised if its cations' strongest Bragg peak is over half a perfect crystal's. Glassy ones have 0.15 to 0.4 of it, and some lie between.", "The hybrid's gaps of these glasses can miss those of real films by about 2 eV either way. Silica's is 9.9 eV against a measured 8.9 (Afanas'ev and Stesmans, 2000)."], "this_stack": {"electron_barrier_ev": 1.661, "hole_barrier_ev": 2.382, "r2scan_gap_at_one_k_point_ev": 1.215}, "mean_of_all_stacks": {"electron_barrier_ev": 1.681, "hole_barrier_ev": 2.363, "percent_with_a_gap": 100.0}, "partly_crystallised": false, "strongest_bragg_peak_of_the_cations": 0.254, "mean_atom_of_the_channel_faces": {"bonds_to_insulator_anions": 2.0, "bonds_to_insulator_cations": 0.0, "bonds_along_the_face": 0.0, "share_with_under_four_bonds": 0.0}, "largest_force_left_ev_angstrom": 0.42, "quench_ps": 13.8, "structure_from_learned_potential": {"lattice_angstrom": [[10.88, 0.0, 0.0], [0.0, 10.88, 0.0], [0.0, 0.0, 32.766]], "sites_fractional": [["Si", 0.9905, 0.9746, 0.415], ["Si", 0.2711, 0.2647, 0.4165], ["Si", 0.0212, 0.5045, 0.4143], ["Si", 0.2364, 0.7057, 0.4104], ["Si", 0.5153, 0.0124, 0.4174], ["Si", 0.7294, 0.215, 0.4187], ["Si", 0.4794, 0.4686, 0.411], ["Si", 0.7762, 0.7667, 0.4171], ["Si", 0.1277, 0.3656, 0.373], ["Si", 0.3767, 0.1212, 0.3753], ["Si", 0.1322, 0.8661, 0.3746], ["Si", 0.3782, 0.6109, 0.3688], ["Si", 0.6277, 0.3596, 0.3745], ["Si", 0.8765, 0.1178, 0.3756], ["Si", 0.6263, 0.8705, 0.3761], ["Si", 0.8742, 0.6171, 0.3761], ["Si", 0.997, 0.2457, 0.3328], ["Si", 0.2507, 0.9984, 0.3333], ["Si", 0.998, 0.7464, 0.3331], ["Si", 0.2452, 0.4929, 0.3299], ["Si", 0.4979, 0.2452, 0.3319], ["Si", 0.7488, 0.9971, 0.3328], ["Si", 0.5016, 0.7496, 0.3324], ["Si", 0.7474, 0.4958, 0.3338], ["Si", 0.125, 0.125, 0.2905], ["Si", 0.375, 0.375, 0.2905], ["Si", 0.125, 0.625, 0.2905], ["Si", 0.375, 0.875, 0.2905], ["Si", 0.625, 0.125, 0.2905], ["Si", 0.875, 0.375, 0.2905], ["Si", 0.625, 0.625, 0.2905], ["Si", 0.875, 0.875, 0.2905], ["Si", 0.0, 0.0, 0.249], ["Si", 0.25, 0.25, 0.249], ["Si", 0.0, 0.5, 0.249], ["Si", 0.25, 0.75, 0.249], ["Si", 0.5, 0.0, 0.249], ["Si", 0.75, 0.25, 0.249], ["Si", 0.5, 0.5, 0.249], ["Si", 0.75, 0.75, 0.249], ["Si", 0.125, 0.375, 0.2075], ["Si", 0.375, 0.125, 0.2075], ["Si", 0.125, 0.875, 0.2075], ["Si", 0.375, 0.625, 0.2075], ["Si", 0.625, 0.375, 0.2075], ["Si", 0.875, 0.125, 0.2075], ["Si", 0.625, 0.875, 0.2075], ["Si", 0.875, 0.625, 0.2075], ["Si", 0.0, 0.25, 0.166], ["Si", 0.25, 0.0, 0.166], ["Si", 0.0, 0.75, 0.166], ["Si", 0.25, 0.5, 0.166], ["Si", 0.5, 0.25, 0.166], ["Si", 0.75, 0.0, 0.166], ["Si", 0.5, 0.75, 0.166], ["Si", 0.75, 0.5, 0.166], ["Si", 0.125, 0.125, 0.1245], ["Si", 0.375, 0.375, 0.1245], ["Si", 0.125, 0.625, 0.1245], ["Si", 0.375, 0.875, 0.1245], ["Si", 0.625, 0.125, 0.1245], ["Si", 0.875, 0.375, 0.1245], ["Si", 0.625, 0.625, 0.1245], ["Si", 0.875, 0.875, 0.1245], ["Si", 0.993, 0.0045, 0.0821], ["Si", 0.2496, 0.2541, 0.0834], ["Si", 0.9998, 0.4996, 0.0808], ["Si", 0.2489, 0.7541, 0.084], ["Si", 0.5046, 0.9942, 0.0844], ["Si", 0.7455, 0.2575, 0.0815], ["Si", 0.4964, 0.5029, 0.0824], ["Si", 0.7557, 0.7495, 0.0817], ["Si", 0.1367, 0.3847, 0.0387], ["Si", 0.3725, 0.1162, 0.047], ["Si", 0.1174, 0.8723, 0.0432], ["Si", 0.3803, 0.6405, 0.0419], ["Si", 0.6134, 0.3778, 0.0384], ["Si", 0.8736, 0.138, 0.039], ["Si", 0.6373, 0.8832, 0.0409], ["Si", 0.8732, 0.6211, 0.0371], ["Si", 0.0315, 0.2376, 0.0001], ["Si", 0.2318, 0.0129, 0.0054], ["Si", 0.019, 0.734, 0.9983], ["Si", 0.2449, 0.5373, 0.9983], ["Si", 0.495, 0.2238, 0.0025], ["Si", 0.7246, 0.0376, 0.9979], ["Si", 0.5284, 0.7472, 0.0002], ["Si", 0.7181, 0.5237, 0.9961], ["O", 0.5399, 0.5275, 0.452], ["O", 0.0088, 0.8748, 0.687], ["O", 0.3773, 0.0883, 0.5893], ["O", 0.6638, 0.2126, 0.6147], ["O", 0.0819, 0.652, 0.6549], ["O", 0.7777, 0.4233, 0.5526], ["O", 0.3128, 0.3434, 0.8824], ["O", 0.0283, 0.1026, 0.7412], ["O", 0.7783, 0.4042, 0.8651], ["Ti", 0.0538, 0.7533, 0.8291], ["Nd", 0.9217, 0.9373, 0.9052], ["O", 0.0295, 0.0136, 0.4611], ["Ti", 0.3063, 0.2041, 0.6962], ["O", 0.3844, 0.78, 0.5294], ["O", 0.8495, 0.7077, 0.5608], ["Nd", 0.2871, 0.7699, 0.9339], ["O", 0.2565, 0.7733, 0.7119], ["Nd", 0.5997, 0.1622, 0.745], ["Nd", 0.2325, 0.96, 0.7514], ["O", 0.4831, 0.8146, 0.9591], ["O", 0.3038, 0.7293, 0.4537], ["O", 0.685, 0.6649, 0.8183], ["Nd", 0.2223, 0.1861, 0.9222], ["Nd", 0.7179, 0.6267, 0.8846], ["Nd", 0.0075, 0.2377, 0.4848], ["O", 0.3958, 0.8635, 0.8831], ["O", 0.6616, 0.5813, 0.6135], ["O", 0.4523, 0.365, 0.5394], ["O", 0.1694, 0.0673, 0.5318], ["Nd", 0.5846, 0.3923, 0.6528], ["O", 0.3695, 0.0964, 0.871], ["Nd", 0.5299, 0.052, 0.6283], ["O", 0.3166, 0.5277, 0.955], ["O", 0.2275, 0.5571, 0.5722], ["Nd", 0.3707, 0.6776, 0.8274], ["O", 0.4549, 0.2244, 0.671], ["O", 0.1338, 0.1254, 0.9933], ["O", 0.781, 0.2667, 0.4616], ["Nd", 0.4262, 0.6347, 0.5851], ["O", 0.7385, 0.744, 0.4648], ["O", 0.1756, 0.7938, 0.8659], ["O", 0.0625, 0.8271, 0.775], ["Nd", 0.8026, 0.2707, 0.9248], ["O", 0.3631, 0.1783, 0.7485], ["O", 0.7398, 0.865, 0.6533], ["Nd", 0.9955, 0.1182, 0.8178], ["O", 0.2576, 0.0479, 0.6825], ["O", 0.1069, 0.3569, 0.5296], ["O", 0.7481, 0.4723, 0.9507], ["Nd", 0.7409, 0.8668, 0.8078], ["O", 0.5903, 0.522, 0.7041], ["Nd", 0.0751, 0.6667, 0.732], ["O", 0.6083, 0.1332, 0.9855], ["O", 0.1319, 0.0293, 0.8853], ["Nd", 0.6149, 0.3854, 0.5036], ["O", 0.9469, 0.3976, 0.6473], ["Ti", 0.9369, 0.0166, 0.7053], ["Ti", 0.2741, 0.9648, 0.8531], ["Nd", 0.8654, 0.2555, 0.6039], ["O", 0.6687, 0.0827, 0.8135], ["O", 0.6509, 0.7564, 0.7352], ["O", 0.8404, 0.2712, 0.7978], ["O", 0.7073, 0.861, 0.8795], ["Nd", 0.4472, 0.6702, 0.6995], ["O", 0.4543, 0.9483, 0.4572], ["Nd", 0.1583, 0.465, 0.635], ["O", 0.6212, 0.1137, 0.4315], ["O", 0.0093, 0.2742, 0.9526], ["O", 0.4084, 0.7905, 0.6346], ["O", 0.0782, 0.7706, 0.5044], ["Nd", 0.9107, 0.7613, 0.6293], ["O", 0.3872, 0.5181, 0.6457], ["Nd", 0.2526, 0.9104, 0.4926], ["O", 0.5511, 0.9845, 0.7016], ["Ti", 0.0594, 0.054, 0.5729], ["O", 0.9332, 0.6585, 0.8529], ["O", 0.5012, 0.5923, 0.8803], ["O", 0.9346, 0.902, 0.8355], ["O", 0.1911, 0.325, 0.6914], ["O", 0.211, 0.0721, 0.8109], ["Nd", 0.4712, 0.4165, 0.9158], ["O", 0.3419, 0.8759, 0.8053], ["Nd", 0.218, 0.8653, 0.6462], ["O", 0.5816, 0.3152, 0.803], ["Nd", 0.9661, 0.455, 0.8217], ["O", 0.9161, 0.086, 0.5466], ["O", 0.0488, 0.8979, 0.5963], ["Nd", 0.144, 0.5581, 0.5088], ["O", 0.412, 0.256, 0.9629], ["Ti", 0.7348, 0.5806, 0.5653], ["O", 0.6023, 0.6006, 0.5318], ["O", 0.2121, 0.2145, 0.4581], ["Nd", 0.5179, 0.732, 0.4778], ["Nd", 0.2886, 0.2433, 0.5549], ["O", 0.6189, 0.6341, 0.9847], ["O", 0.8694, 0.1422, 0.8754], ["Nd", 0.9033, 0.857, 0.507], ["Nd", 0.3167, 0.2605, 0.8173], ["O", 0.135, 0.6166, 0.8049], ["O", 0.8856, 0.8691, 0.4267], ["O", 0.9833, 0.7979, 0.9559], ["O", 0.279, 0.9748, 0.9602], ["O", 0.9364, 0.5027, 0.7515], ["Ti", 0.6838, 0.8862, 0.7045], ["O", 0.9939, 0.4508, 0.4594], ["O", 0.1277, 0.6095, 0.4252], ["O", 0.1346, 0.6389, 0.9863], ["O", 0.6209, 0.2177, 0.8879], ["O", 0.0957, 0.1886, 0.6009], ["Nd", 0.6476, 0.5159, 0.7689], ["Nd", 0.93, 0.3163, 0.714], ["O", 0.9022, 0.1278, 0.6676], ["O", 0.1115, 0.3027, 0.8219], ["O", 0.7896, 0.9835, 0.7361], ["O", 0.7132, 0.2991, 0.7117], ["Ti", 0.703, 0.2425, 0.8344], ["Nd", 0.5576, 0.9963, 0.9041], ["O", 0.4448, 0.5892, 0.7714], ["O", 0.7684, 0.0119, 0.9515], ["O", 0.3749, 0.3711, 0.4287]]}, "structure_after_r2scan": {"lattice_angstrom": [[10.88, 0.0, 0.0], [0.0, 10.88, 0.0], [0.0, 0.0, 32.766]], "sites_fractional": [["Si", 0.9892, 0.9698, 0.4168], ["Si", 0.2645, 0.2662, 0.4135], ["Si", 0.0229, 0.502, 0.4151], ["Si", 0.2367, 0.7038, 0.4125], ["Si", 0.5122, 0.0082, 0.4191], ["Si", 0.7251, 0.2134, 0.4216], ["Si", 0.4755, 0.4664, 0.4135], ["Si", 0.7705, 0.7669, 0.4182], ["Si", 0.1261, 0.3694, 0.3707], ["Si", 0.3761, 0.1193, 0.376], ["Si", 0.1317, 0.8643, 0.376], ["Si", 0.3791, 0.6114, 0.3703], ["Si", 0.626, 0.3592, 0.3766], ["Si", 0.8761, 0.1179, 0.3779], ["Si", 0.6247, 0.8713, 0.3763], ["Si", 0.8725, 0.616, 0.3781], ["Si", 0.995, 0.2446, 0.3327], ["Si", 0.2497, 0.9972, 0.3336], ["Si", 0.997, 0.7448, 0.3338], ["Si", 0.2471, 0.496, 0.3296], ["Si", 0.4979, 0.2447, 0.3326], ["Si", 0.7495, 0.9979, 0.3334], ["Si", 0.5011, 0.7493, 0.3325], ["Si", 0.7466, 0.4948, 0.3345], ["Si", 0.125, 0.125, 0.2905], ["Si", 0.375, 0.375, 0.2905], ["Si", 0.125, 0.625, 0.2905], ["Si", 0.375, 0.875, 0.2905], ["Si", 0.625, 0.125, 0.2905], ["Si", 0.875, 0.375, 0.2905], ["Si", 0.625, 0.625, 0.2905], ["Si", 0.875, 0.875, 0.2905], ["Si", 0.0, 0.0, 0.249], ["Si", 0.25, 0.25, 0.249], ["Si", 0.0, 0.5, 0.249], ["Si", 0.25, 0.75, 0.249], ["Si", 0.5, 0.0, 0.249], ["Si", 0.75, 0.25, 0.249], ["Si", 0.5, 0.5, 0.249], ["Si", 0.75, 0.75, 0.249], ["Si", 0.125, 0.375, 0.2075], ["Si", 0.375, 0.125, 0.2075], ["Si", 0.125, 0.875, 0.2075], ["Si", 0.375, 0.625, 0.2075], ["Si", 0.625, 0.375, 0.2075], ["Si", 0.875, 0.125, 0.2075], ["Si", 0.625, 0.875, 0.2075], ["Si", 0.875, 0.625, 0.2075], ["Si", 0.0, 0.25, 0.166], ["Si", 0.25, 0.0, 0.166], ["Si", 0.0, 0.75, 0.166], ["Si", 0.25, 0.5, 0.166], ["Si", 0.5, 0.25, 0.166], ["Si", 0.75, 0.0, 0.166], ["Si", 0.5, 0.75, 0.166], ["Si", 0.75, 0.5, 0.166], ["Si", 0.125, 0.125, 0.1245], ["Si", 0.375, 0.375, 0.1245], ["Si", 0.125, 0.625, 0.1245], ["Si", 0.375, 0.875, 0.1245], ["Si", 0.625, 0.125, 0.1245], ["Si", 0.875, 0.375, 0.1245], ["Si", 0.625, 0.625, 0.1245], ["Si", 0.875, 0.875, 0.1245], ["Si", 0.9932, 0.0048, 0.0822], ["Si", 0.2492, 0.2549, 0.0825], ["Si", 0.9997, 0.5009, 0.08], ["Si", 0.2481, 0.7545, 0.0839], ["Si", 0.5048, 0.9946, 0.0842], ["Si", 0.7455, 0.2566, 0.0811], ["Si", 0.4949, 0.5047, 0.0827], ["Si", 0.7552, 0.7502, 0.0805], ["Si", 0.1367, 0.3877, 0.0368], ["Si", 0.3732, 0.1156, 0.0464], ["Si", 0.1165, 0.873, 0.043], ["Si", 0.3792, 0.6413, 0.0416], ["Si", 0.6106, 0.3785, 0.0391], ["Si", 0.874, 0.1362, 0.0382], ["Si", 0.6353, 0.8846, 0.0395], ["Si", 0.8729, 0.6213, 0.0352], ["Si", 0.0316, 0.2368, 0.9992], ["Si", 0.2316, 0.0128, 0.0049], ["Si", 0.0178, 0.7399, 0.9964], ["Si", 0.2455, 0.544, 0.996], ["Si", 0.4954, 0.2255, 0.0024], ["Si", 0.725, 0.0386, 0.9956], ["Si", 0.5253, 0.7479, 0.9993], ["Si", 0.7124, 0.5219, 0.9958], ["O", 0.53, 0.5225, 0.4561], ["O", 0.0353, 0.9198, 0.6823], ["O", 0.3386, 0.0822, 0.6024], ["O", 0.6646, 0.2588, 0.6189], ["O", 0.0737, 0.6402, 0.6633], ["O", 0.7787, 0.4346, 0.5556], ["O", 0.3084, 0.3338, 0.8833], ["O", 0.993, 0.1028, 0.7413], ["O", 0.7848, 0.3989, 0.8668], ["Ti", 0.0467, 0.7454, 0.8285], ["Nd", 0.9159, 0.9359, 0.9011], ["O", 0.0285, 0.0053, 0.4632], ["Ti", 0.3092, 0.233, 0.703], ["O", 0.3841, 0.7795, 0.5336], ["O", 0.8404, 0.7188, 0.5681], ["Nd", 0.2841, 0.7759, 0.9323], ["O", 0.2505, 0.7879, 0.7121], ["Nd", 0.6083, 0.1697, 0.7528], ["Nd", 0.1683, 0.946, 0.7483], ["O", 0.477, 0.8112, 0.9578], ["O", 0.3046, 0.7248, 0.4562], ["O", 0.7001, 0.6499, 0.8112], ["Nd", 0.2227, 0.1769, 0.9214], ["Nd", 0.7114, 0.6201, 0.8789], ["Nd", 0.0087, 0.2293, 0.4842], ["O", 0.3891, 0.8565, 0.8768], ["O", 0.6358, 0.5817, 0.6148], ["O", 0.465, 0.3006, 0.5369], ["O", 0.1731, 0.0738, 0.5306], ["Nd", 0.5785, 0.4188, 0.6607], ["O", 0.3592, 0.0877, 0.8677], ["Nd", 0.5266, 0.1091, 0.6286], ["O", 0.3187, 0.5362, 0.9527], ["O", 0.2442, 0.5295, 0.5729], ["Nd", 0.3484, 0.67, 0.8288], ["O", 0.4273, 0.2624, 0.6641], ["O", 0.1386, 0.129, 0.9928], ["O", 0.7744, 0.2662, 0.4652], ["Nd", 0.4254, 0.6475, 0.5911], ["O", 0.7276, 0.7473, 0.4659], ["O", 0.1555, 0.7966, 0.8709], ["O", 0.0252, 0.7816, 0.77], ["Nd", 0.7997, 0.2696, 0.9252], ["O", 0.3939, 0.2329, 0.7515], ["O", 0.7888, 0.88, 0.6669], ["Nd", 0.9877, 0.1252, 0.8174], ["O", 0.259, 0.074, 0.6971], ["O", 0.1025, 0.3481, 0.5305], ["O", 0.7341, 0.4646, 0.9504], ["Nd", 0.7497, 0.8552, 0.8034], ["O", 0.6016, 0.5616, 0.708], ["Nd", 0.1131, 0.6258, 0.7373], ["O", 0.6147, 0.1422, 0.9864], ["O", 0.1165, 0.0366, 0.8828], ["Nd", 0.6195, 0.3863, 0.5072], ["O", 0.9496, 0.3981, 0.6499], ["Ti", 0.9115, 0.0194, 0.6998], ["Ti", 0.2525, 0.9577, 0.8499], ["Nd", 0.869, 0.2735, 0.6053], ["O", 0.6512, 0.0671, 0.8219], ["O", 0.6036, 0.8069, 0.74], ["O", 0.8252, 0.2599, 0.797], ["O", 0.7119, 0.8477, 0.8749], ["Nd", 0.439, 0.6918, 0.7022], ["O", 0.4513, 0.9389, 0.4582], ["Nd", 0.1654, 0.4725, 0.6398], ["O", 0.6178, 0.1104, 0.4333], ["O", 0.0049, 0.266, 0.9512], ["O", 0.4182, 0.8045, 0.6381], ["O", 0.0801, 0.7568, 0.509], ["Nd", 0.9457, 0.7758, 0.6334], ["O", 0.3794, 0.5383, 0.6527], ["Nd", 0.2479, 0.8946, 0.4982], ["O", 0.5619, 0.0346, 0.6933], ["Ti", 0.0606, 0.0448, 0.5712], ["O", 0.9274, 0.6563, 0.8525], ["O", 0.5033, 0.5766, 0.873], ["O", 0.9428, 0.9056, 0.8309], ["O", 0.1886, 0.3494, 0.6994], ["O", 0.1991, 0.0704, 0.8065], ["Nd", 0.4664, 0.4098, 0.9141], ["O", 0.2773, 0.8539, 0.804], ["Nd", 0.2482, 0.9239, 0.6465], ["O", 0.5772, 0.3089, 0.8091], ["Nd", 0.9583, 0.4521, 0.8213], ["O", 0.9146, 0.042, 0.5442], ["O", 0.0864, 0.8962, 0.5976], ["Nd", 0.1453, 0.5474, 0.5103], ["O", 0.4103, 0.2563, 0.963], ["Ti", 0.7264, 0.5887, 0.5695], ["O", 0.5944, 0.6013, 0.5346], ["O", 0.1928, 0.2155, 0.4526], ["Nd", 0.5124, 0.7268, 0.4811], ["Nd", 0.2783, 0.2427, 0.5585], ["O", 0.6182, 0.6361, 0.9847], ["O", 0.8522, 0.139, 0.8731], ["Nd", 0.9001, 0.8478, 0.5081], ["Nd", 0.3067, 0.249, 0.8189], ["O", 0.1414, 0.6058, 0.8116], ["O", 0.8836, 0.8647, 0.4286], ["O", 0.979, 0.8079, 0.9549], ["O", 0.2728, 0.9739, 0.9588], ["O", 0.9592, 0.4861, 0.7534], ["Ti", 0.6688, 0.9121, 0.7051], ["O", 0.9982, 0.4412, 0.4594], ["O", 0.1288, 0.6064, 0.4275], ["O", 0.137, 0.6485, 0.9835], ["O", 0.6133, 0.2214, 0.8918], ["O", 0.074, 0.1814, 0.6001], ["Nd", 0.6081, 0.503, 0.772], ["Nd", 0.9144, 0.3176, 0.715], ["O", 0.8759, 0.1426, 0.6668], ["O", 0.1008, 0.3025, 0.8246], ["O", 0.7697, 0.9956, 0.7406], ["O", 0.6948, 0.3249, 0.7193], ["Ti", 0.703, 0.233, 0.8392], ["Nd", 0.5598, 0.9946, 0.8911], ["O", 0.4126, 0.5897, 0.7701], ["O", 0.7661, 0.0168, 0.9483], ["O", 0.3658, 0.3716, 0.4287]]}, "definitions": "The barrier for holes is the channel's valence edge less the insulator's, and that for electrons is the insulator's conduction edge less the channel's. By our own rule, the glass's valence edge passes over one filled level for every 20 anions, which in oxides usually puts it 0.2 to 0.7 eV under the highest, and with nitrogen can put it further. Its conduction edge passes over up to as many empty levels that are spread over fewer than ten atoms.", "run_times": ["r²SCAN and HSE06 on the channel's crystal in our DFT code (8 atoms): 26 s on 16 vCPUs (Intel Xeon).", "melt, quench and vibrations of the glass with PET-MAD, 6 runs (91 atoms): 1,977 to 2,054 s each on 4 vCPUs (AMD EPYC).", "r²SCAN relaxation of the glass in our DFT code, 6 runs (91 atoms): 174 to 1,170 s each on 16 vCPUs (AMD EPYC, Intel Xeon).", "levels of the glass in our DFT code, once with HSE06 and twice with dielectric-dependent PBE0, 6 runs (91 atoms): 289 to 610 s each on 16 vCPUs (AMD EPYC, Intel Xeon).", "melt and quench of the insulator on the channel with PET-MAD, 10 runs (208 atoms): 510 to 1,373 s each on 16 vCPUs (AMD EPYC, Intel Xeon).", "r²SCAN relaxation of the stack in our DFT code, 10 runs (208 atoms): 212 to 313 s each on 16 vCPUs (AMD EPYC, Intel Xeon)."]}